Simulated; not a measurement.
{"series": "Loss of Br from M(NtBu)Br3 as a radical, in the gas", "what_changes": "the central atom, M", "about": "These values are gathered from the members' own records, and the series may have further members that aren't given here. A pair of members is compared in the methods that have both. The methods disagree on it if two put it in opposite orders, each by more than any stated margin, and it's otherwise too close to tell if one is within that margin. Signs are counted likewise. A percentage is null where the mean size is within the margin. Agreement between methods doesn't show that they're right.", "quantities": [{"quantity": "the reaction's enthalpy at 298 K, in kJ/mol", "methods_and_checks": ["Single points, in Gaussian bases, on PBE0-D3(BJ) structures, with shared vibrational and spin–orbit terms. CCSD(T) is in a triple-zeta basis, with MP2's correction to quadruple zeta. A member may never have been made. The check that follows covers only the members that are marked as within it. On 30 measured transition metals' bond enthalpies (nearly all to F, Cl or methyl, and none of them to Zr or Hf), ωB97M-V is off by a mean of 18 kJ/mol (4.8%), and passes the marks that were set beforehand."], "members": [{"member": "V(NtBu)Br3", "note": "It's within the check. ωB97M-V's reaction energy is 42 kJ/mol below CCSD(T)'s 304 (both electronic), so the main value is unsure.", "ωB97M-V": 243.7, "PBE0-D3(BJ)": 271.3, "r²SCAN-D4": 308.6, "ωB97M(2)": 329.2, "CCSD(T)": 285.6}, {"member": "Nb(NtBu)Br3", "ωB97M-V": 362.8, "PBE0-D3(BJ)": 379.6, "r²SCAN-D4": 389.1, "ωB97M(2)": 384.3, "CCSD(T)": 378.9}, {"member": "Ta(NtBu)Br3", "note": "It's within the check.", "ωB97M-V": 394.5, "PBE0-D3(BJ)": 407.6, "r²SCAN-D4": 412.4, "ωB97M(2)": 414.2, "CCSD(T)": 409.5}], "agreement": {"margin": 4.0, "all methods": {"on_each_member's_sign": {"agree": 3, "disagree": 0}, "on_each_pair's_order": {"agree": 3, "disagree": 0}}, "PBE0-D3(BJ) against ωB97M-V": {"on_each_member's_sign": {"agree": 3, "disagree": 0}, "on_each_pair's_order": {"agree": 3, "disagree": 0}, "mean_difference": 19.2, "mean_absolute_difference_as_percent_of_the_mean_size": 5.7, "mean_absolute_difference_in_changes_between_members_as_percent_of_their_mean_size": 9.6}, "r²SCAN-D4 against ωB97M-V": {"on_each_member's_sign": {"agree": 3, "disagree": 0}, "on_each_pair's_order": {"agree": 3, "disagree": 0}, "mean_difference": 36.4, "mean_absolute_difference_as_percent_of_the_mean_size": 10.9, "mean_absolute_difference_in_changes_between_members_as_percent_of_their_mean_size": 31.2}, "ωB97M(2) against ωB97M-V": {"on_each_member's_sign": {"agree": 3, "disagree": 0}, "on_each_pair's_order": {"agree": 3, "disagree": 0}, "mean_difference": 42.2, "mean_absolute_difference_as_percent_of_the_mean_size": 12.7, "mean_absolute_difference_in_changes_between_members_as_percent_of_their_mean_size": 43.6}, "CCSD(T) against ωB97M-V": {"on_each_member's_sign": {"agree": 3, "disagree": 0}, "on_each_pair's_order": {"agree": 3, "disagree": 0}, "mean_difference": 24.3, "mean_absolute_difference_as_percent_of_the_mean_size": 7.3, "mean_absolute_difference_in_changes_between_members_as_percent_of_their_mean_size": 17.8}}}, {"quantity": "the length of the bond that breaks, in Å", "methods_and_checks": ["Relaxed in PBE0-D3(BJ), in the DFT code. On 33 measured gas-phase bond lengths, PBE0-D3(BJ) is off by a mean of 0.009 Å (0.5%), and passes the marks that were set beforehand."], "members": [{"member": "V(NtBu)Br3", "PBE0-D3(BJ)": 2.299}, {"member": "Nb(NtBu)Br3", "PBE0-D3(BJ)": 2.441}, {"member": "Ta(NtBu)Br3", "PBE0-D3(BJ)": 2.433}]}]}